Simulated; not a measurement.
{"formula": "RbSnVCl6", "space_group": "P312", "property": "relaxed structure and formation energy", "method": {"name": "r²SCAN+U+rVV10 (U = 1 eV on V)", "program": "dft", "known_error": "On oxides and halides with a U in our tests, it missed measured formation enthalpies by 0.03 eV per atom and volumes by 2% on average. Its competing phases and elements may have used any of our builds. Put on one zero, their energies agreed within 0.13 meV per atom in nine of ten, but about one magnetic run in fifty ended in another state."}, "notes": ["A learned potential took the relaxation's first steps, and DFT finished it. No distortion of lower symmetry was looked for, except any that an order of spins or orbitals brings, so the crystal may be unstable against one.", "The values with spin–orbit coupling rest on a further run, with no atom moved and the spins started along c. All the others leave it out.", "The hull is built from a list of measured and predicted phases of these elements, in the same method. Most of those were relaxed by a learned potential and then loosely by DFT, which in a few left the potential's cell as it was.", "The energies of the metals with a U, and of O₂, F₂ and Cl₂, each have a shift that is fitted to measured formation enthalpies.", "The formation energy is relative to bcc Rb, grey Sn, V's fitted energy and Cl₂'s fitted energy.", "Our list of phases has no other structure of this formula, so none was compared.", "In our tests on five chlorides and bromides, the gap in r²SCAN with a U was up to 1.5 eV too narrow.", "r²SCAN+U+rVV10 can choose the wrong magnetic order, or give one to a crystal that really has none."], "caution": "Some of these results are doubtful; see the notes after them.", "values": {"formation_energy_eV_per_atom": -1.524, "energy_above_hull_meV_per_atom": 87, "band_gap_eV": 0.66, "gap_is_direct": false, "least_direct_gap_eV": 0.67, "density_g_per_cm3": 2.79, "volume_Å3_per_atom": 30.9, "magnetic_order": "ferromagnetic", "kind_of_order_is_decided_in_this_method": false, "net_moment_μB_per_formula_unit": 2.0, "formation_energy_with_spin_orbit_eV_per_atom": -1.52, "band_gap_with_spin_orbit_eV": 0.65, "dimensions_of_bonding": 3, "is_polar": false, "nearest_neighbours_Å": {"V–Cl": 2.4, "Sn–Cl": 2.81, "Rb–Cl": 3.22}, "neighbours": {"Rb": "6 Cl at 3.22 Å [RbCl₆ octahedron, angles 86 to 101°]", "Sn": "6 Cl at 2.81 Å [SnCl₆ octahedron, angles 73 to 97°]", "V": "6 Cl at 2.40 Å [VCl₆ octahedron]", "Cl": "1 V at 2.40 Å, 1 Sn at 2.81 Å (V–Cl–Sn 99°) and 1 Rb at 3.22 Å"}, "shortest_distances_of_other_pairs_Å": {"Sn–V": 3.98}, "lowest_mixture_of_other_formulas": [{"formula": "Rb2SnCl6", "space_group": "Fm-3m", "share_of_atoms": 0.5, "formation_energy_eV_per_atom": -1.759, "structure_is_from": "the Materials Project"}, {"formula": "VCl2", "space_group": "P-3m1", "share_of_atoms": 0.333, "formation_energy_eV_per_atom": -1.623, "structure_is_from": "the Materials Project"}, {"formula": "SnCl2", "space_group": "Pnma", "share_of_atoms": 0.167, "formation_energy_eV_per_atom": -1.144, "structure_is_from": "the Materials Project"}], "energy_above_that_mixture_meV_per_atom": 87}, "structure": {"cell": {"a": 6.887, "c": 6.769}, "sites": [["Rb", "1a", 0, 0, 0], ["Sn", "1d", "1/3", "2/3", 0.5], ["V", "1f", "2/3", "1/3", 0.5], ["Cl", "6l", 0.3892, 0.0443, 0.7069]], "relaxed_in": "r²SCAN+U+rVV10 (U = 1 eV on V)", "before_relaxation": {"source": "a calculated one from the Alexandria database", "space_group": "P312", "cell": {"a": 6.93, "c": 7.071}, "sites": [["Rb", "1a", 0, 0, 0], ["Sn", "1d", "1/3", "2/3", 0.5], ["V", "1f", "2/3", "1/3", 0.5], ["Cl", "6l", 0.3904, 0.0438, 0.6975]]}}, "notes_on_the_results": {"notes": ["Another state ties with parallel spins, which are shown by convention.", "Through its 6 Cl, Sn shares edges with 3 V. Through its 6 Cl, V shares edges with 3 Sn. That count leaves out Rb.", "The magnetic order is undecided, since the lowest states are too close to rank with confidence.", "Occupations of the d shells' natural orbitals, out of 1 for each spin, with U = 1 eV on V: V, majority 0.99 × 2, 0.27 × 2, 0.20 and minority 0.22 × 2, 0.09, 0.07 × 2.", "The electrons with a U may settle in several states, and this is the lowest that a search found in this cell.", "The band gap is indirect, from a point near k = (0.34, 0.31, 0.16) to a point near k = (0.65, −0.31, 0.03). At their nearest, the two edges' k-points lie 0.18 Å⁻¹ apart. Both edges of the gap belong to the majority spin. The least direct gap within one spin lies at a point near k = (0.35, 0.31, 0.07). Here k is in the reciprocal axes of the conventional cell."]}, "run_times": {"relaxation_and_ground_state": ["The learned potential PET-OMat, first guess at the structure, which DFT may not use (9 atoms): 8 s on 4 vCPUs (AMD EPYC).", "r²SCAN+U+rVV10 single point, 8 runs (9 atoms): from 13 s (3×3×3 k-mesh, spin-polarised, light settings) to 34 s (150 k-points, spin-polarised) on 4 vCPUs (Intel Xeon), summing to 3.0 min.", "r²SCAN+U+rVV10 single point, 9 runs (spin-polarised): from 12 s (18 atoms, 48 k-points, light settings) to 48 s (36 atoms, 48 k-points, light settings) on 16 vCPUs (Intel Xeon), summing to 3.2 min.", "r²SCAN+U+rVV10 search for the lowest filling of the orbitals, 2 runs (9 atoms, 12 k-points, spin-polarised, light settings): 29 s to 1.8 min each on 4 vCPUs (Intel Xeon).", "r²SCAN+U+rVV10 relaxation (9 atoms, 81 k-points, spin-polarised, 6 steps): 18 s on 16 vCPUs (Intel Xeon).", "r²SCAN+U+rVV10 single point with band energies, 3 runs (9 atoms, 150 k-points, spin-polarised): from 21 s (bands at 63 k-points) to 29 s (bands at 68 k-points) on 16 vCPUs (Intel Xeon), summing to 74 s.", "r²SCAN+U+rVV10 single point with band energies (9 atoms, 4×4×4 k-mesh, bands at 18 k-points, spin-polarised): 30 s on 4 vCPUs (Intel Xeon).", "r²SCAN+U+rVV10+SOC single point with band energies (9 atoms, 4×4×4 k-mesh, bands at 18 k-points): 27 s on 16 vCPUs (Intel Xeon).", "Together these used 1.8 vCPU-hours."]}}